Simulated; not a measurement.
{"material": "amorphous Si₆₃B₂₁K₁₆ oxide", "nominal_atomic_percent": {"B": 7.91, "K": 6.03, "O": 62.34, "Si": 23.73}, "how_its_cells_were_made": "The learned potential PET-MAD-S 1.6 cooled 6 melts of about 101 atoms (starting temperature 4300 to 4500 K) at 120 K/ps, with its pressure corrected to DFT's, to 45% of their starting temperature, and then to 300 K in a few ps. VASP, in r²SCAN+rVV10 without spin, then relaxed each glass's atoms and volume at 0 K. Springs kept the hot anions from pairing. So fast a quench leaves more disorder than a real glass has, and the composition may really crystallise or unmix.", "caution": "Some of these results are doubtful; see the notes after them.", "cells": 6, "density": {"method": "The volume that VASP's r²SCAN+rVV10 gave after the learned potential's quench.", "known_error": "It was 4% from the measured density (root mean square) in 45 oxide glasses and dense films.", "g_per_cm3": 2.19}, "thermal_conductivity": {"method": "Calculated by the harmonic theory of Allen and Feldman, in r²SCAN+rVV10 without spin, by our plane-wave PAW DFT code. That relaxed each cell's atoms again at its volume, to 0.003 eV/Å, and found its force constants by perturbation theory, at 500 eV and Γ. They were interpolated to 4×4×4 wavevectors, with the long-ranged forces of the Born charges. A mode's diffusivity sums its couplings to the others by the heat flux, and we gave that sum's delta function a Gaussian's standard deviation of 1.5 meV, which is four spacings of the lower half of the modes. The modes have Bose–Einstein statistics, and the structure is frozen at every temperature. Anharmonicity, the long free paths of sound waves, any electrons' heat and a film's interfaces are left out.", "known_error": "It usually reads low, and it failed its check on films. For about 55 bulk oxide glasses at room temperature, it gave a median 0.8 of the measured value, and 0.65 to 1.1 for eight in ten. About a quarter of those were measured as diffusivities, which we multiplied by our own heat capacities. For 19 oxide and nitride films the median was 0.8 too, but that range was 0.5 to 1.6, and it predicted the changes between one laboratory's films no better than assuming none. In–Zn and In–Ga–Zn oxides read 0.45 to 0.75, and no oxide of Hf or Zr could be checked. Other temperatures are nearly unchecked, and the cold values can be much lower still, as Si₃N₄'s was at 100 K.", "numerical_tests": "In tests on three to fourteen oxide cells each, other k-points, a higher cutoff or HSE06 moved the value at 300 K by under 2%. Twice the atoms moved Al₂O₃'s by 2%, and SiO₂'s by −1 ± 8%. VASP's force constants, with our own sum, agreed within 3% in two cells.", "at_300_k_w_per_m_k": 0.714, "its_standard_error_over_the_cells": 0.04, "by_cell_at_300_k_w_per_m_k": {"1": 0.742, "2": 0.793, "3": 0.602, "4": 0.734, "5": 0.613, "6": 0.8}, "thermal_diffusivity_at_300_k_mm2_per_s": 0.432, "by_temperature_w_per_m_k": {"100 K": 0.37, "150 K": 0.502, "200 K": 0.595, "250 K": 0.662, "300 K": 0.714, "400 K": 0.786, "500 K": 0.832, "600 K": 0.863}}, "minimum_thermal_conductivity": {"method": "Cahill and Pohl's formula, for comparison, with the speeds of sound from Voigt's averages of VASP's r²SCAN+rVV10 elastic constants. For those a learned potential proposed how the ions follow a strain.", "known_error": "For about 75 oxides and nitrides, the value at 300 K was a median 1.0 times the measured one, and 0.7 to 1.6 for eight in ten. Such cells' Young's moduli average about a fifth under the measured ones, so the speeds are probably a tenth low.", "longitudinal_and_transverse_speeds_km_per_s": [5.12, 2.99], "at_300_k_w_per_m_k": 0.91, "at_high_temperature_w_per_m_k": 1.0}, "thermodynamics": {"method": "Our harmonic sums over the same r²SCAN+rVV10 modes of our DFT code, at constant volume.", "known_error": "They weren't checked against measurements. They leave out anharmonicity, expansion, the glass transition and the configurational entropy.", "heat_capacity_j_per_g_k": {"100 K": 0.306, "150 K": 0.447, "200 K": 0.566, "250 K": 0.667, "300 K": 0.753, "400 K": 0.887, "500 K": 0.981, "600 K": 1.05}, "vibrational_entropy_at_300_k_j_per_k_and_mole_of_atoms": 15.8, "zero_point_energy_mev_per_atom": 104.0}, "vibrations": {"method": "Our sums over the same harmonic r²SCAN+rVV10 modes and Allen–Feldman diffusivities of our DFT code, with the cells pooled. A participation ratio is 1 where all atoms share a mode's energy equally.", "known_error": "They weren't checked against measurements. In four cells of various glasses, VASP's wavenumbers agreed within about 5 cm⁻¹ (root mean square). So small a cell describes the lowest band poorly, and overstates a localised mode's participation ratio.", "columns": ["per cent of the modes", "their mean diffusivity in mm²/s", "per cent of the conductivity at 300 K", "their mean participation ratio at Γ", "per cent of the infrared intensity at Γ, by the Born charges of every cell"], "by_wavenumber_per_cm": {"0 to 100": [9.4, 0.608, 21.9, 0.24, 0.4], "100 to 200": [12.8, 0.566, 26.8, 0.35, 0.8], "200 to 300": [10.4, 0.501, 17.9, 0.43, 0.9], "300 to 400": [10.9, 0.414, 13.9, 0.44, 3.1], "400 to 500": [10.4, 0.325, 9.1, 0.43, 7.5], "500 to 600": [6.0, 0.223, 3.0, 0.32, 3.3], "600 to 700": [5.7, 0.254, 2.6, 0.28, 3.4], "700 to 800": [6.1, 0.241, 2.1, 0.27, 4.1], "800 to 900": [4.9, 0.112, 0.7, 0.18, 5.0], "900 to 1000": [4.6, 0.075, 0.3, 0.12, 13.4], "1000 to 1100": [7.2, 0.182, 0.8, 0.18, 28.0], "1100 to 1200": [6.2, 0.231, 0.7, 0.19, 12.4], "1200 to 1300": [1.8, 0.162, 0.1, 0.09, 4.6], "1300 to 1400": [1.6, 0.124, 0.1, 0.05, 5.6], "1400 to 1500": [1.4, 0.153, 0.0, 0.05, 5.9], "1500 to 1600": [0.4, 0.021, 0.0, 0.02, 1.4]}}, "dielectric_response": {"method": "Perturbation theory in r²SCAN+rVV10 by our DFT code, on a shifted 2×2×2 mesh, with the ions' part from the harmonic modes at Γ. One soft mode can dominate that part in a cell, so these are medians over every cell.", "known_error": "These weren't themselves checked against measurements. In 356 oxide cells both constants were a median 2% above those of a method in VASP, whose static constant erred by about 25% against measured oxides. That one was 1.6 to 1.8 times too high for five of nine films with much La or Zr, and only 0.4 to 0.6 of the four highest measured constants, those of Nb₂O₅, SrTa₂O₆, LaLuO₃ and a bismuth borate.", "electronic_dielectric_constant": 2.15, "static_dielectric_constant": 4.92, "mean_born_charges_e": {"B": 2.21, "K": 1.18, "O": -1.6, "Si": 3.17}}, "notes_on_the_results": {"caution": ["In these cells, as last relaxed in r²SCAN+rVV10 by our DFT code, boron has only two neighbours within 2 Å at 1 of 48 sites. The learned potential's fast quench often leaves such atoms, which a real glass needn't have. In r²SCAN+rVV10, cells with them typically have a harmonic mode at 1,800 to 2,100 cm⁻¹, which cells without them lack."]}, "run_times": ["r²SCAN+rVV10 relaxation, perturbation theory with a field and Allen–Feldman sums in our DFT code, 6 runs (101 atoms): 380 to 537 s each on 16 vCPUs (AMD EPYC)."]}